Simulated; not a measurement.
{"formula": "Hf2Rh3Al", "space_group": "P-3m1", "property": "optical response and colour of a metal", "method": {"name": "r²SCAN", "program": "dft", "known_error": "In our tests on 21 metals, its reflectance near 633 nm missed the measured one by 4 percentage points in the median, but by 19 to 28 in copper, TiN and AuAl₂, and in an earlier test by 38 in VN."}, "notes": ["The spectrum is that of independent particles, without local fields or spin–orbit coupling. The free electrons' damping isn't calculated, but taken as 0.1 eV. The transitions between bands are smeared by 0.1 eV, and their lifetimes, which would smooth peaks and dips, are left out.", "A reflectance is a flat surface's at normal incidence, and the colour is that of its mirror reflection in daylight. They and ε are means over polarisations. The film is free-standing and has that mean ε, and the sunlight is AM1.5G. The sphere is far smaller than the wavelength, and a value for a range is a mean over photon energy. The dip is the lowest clear local minimum from 390 to 750 nm, and its place is only rough.", "The lowest plasmon is taken as the first energy at which ε₁ rises through zero with an ε₂ under 2, or under 5 if that zero is sharp. The strongest peak of energy loss can lie far higher. Over 8 eV ε₁ often grazes zero, so the plasmon can be many eV wide, and another zero could have counted. Its energy hasn't been tested against measurement."], "structure": {"cell": {"a": 4.454, "c": 11.192}, "sites": [["Hf", "1a", 0, 0, 0], ["Hf", "1b", 0, 0, 0.5], ["Hf", "2d", "1/3", "2/3", 0.1767], ["Rh", "2c", 0, 0, 0.2593], ["Rh", "2d", "1/3", "2/3", 0.4207], ["Rh", "2d", "1/3", "2/3", 0.8919], ["Al", "2d", "1/3", "2/3", 0.6601]], "relaxed_in": "r²SCAN", "starting_structure": "a calculated one from the Alexandria database"}, "values": {"unscreened_plasma_energy_of_free_electrons_eV": 2.69, "least_unscreened_plasma_energy_over_polarisations_eV": 2.51, "polarisation_of_plasmon_and_onset": "none, as they are those of the mean ε", "lowest_plasmon_eV": 15.82, "interband_onset_eV": null, "reflectance_percent": {"450 nm": 39, "550 nm": 40, "633 nm": 45, "650 nm": 45}, "permittivity_at_633_nm": {"ε1": 2.0, "ε2": 14}, "dip_in_reflectance": {"wavelength_nm": 520, "reflectance_percent": 38}, "interband_ε2": {"0.5 eV": 104, "0.75 eV": 46, "1 eV": 26, "1.25 eV": 22, "1.5 eV": 20, "2 eV": 14, "3 eV": 13, "5 eV": 13}, "colour_CIELAB": {"L*": 70, "a*": 5, "b*": 2, "C*": 5}, "sunlight_absorbed_by_an_opaque_piece_percent": 47, "daylight_through_a_10_nm_film_percent": 36, "width_of_hyperbolic_range_eV": 0.0, "absorption_of_a_small_sphere_in_water_um2_per_um3": {"400 to 700 nm": 15, "700 to 1350 nm": 6.9}, "mean_interband_ε2_from_800_to_2500_nm": 37}, "ground_state": {"method": "r²SCAN", "program": "dft", "energy_above_hull_meV_per_atom": 52, "magnetic_order": "none"}, "notes_on_the_results": {"notes": ["The free electrons' plasma energy is 2.69 eV (2.8 across c and 2.5 along c). The mean ε₁ first rises through zero at 1.79 eV, but with an ε₂ of 14 that is too damped to count as a plasmon. The lowest zero that is sharp, or has little loss, is the plasmon at 15.82 eV.", "Up to 8 eV, the mean ε₂ of the transitions between bands has a local peak of 16 at 4.7 eV. It is already over 1 at 0.3 eV, the lowest energy that is looked at, so no onset is given. A clear window, in which it stays under 1 just above the plasmon, is looked for only where the plasmon lies under 5 eV.", "At 633 nm, depending on the polarisation, it reflects 44% across c and 48% along c, a contrast of 4 points.", "The absorption of a small sphere of it in water has no strong, clear peak between 0.5 and 5 eV, but rises to 38 μm² per μm³ by 5 eV. The sphere's plasmon needs ε₁ near −3.5 and a small ε₂.", "From 1.13 eV to 1.53 eV, ε₁ is negative for one polarisation and positive for another, and that is the widest of several such stretches. But to count as hyperbolic it has to be larger in size than ε₂ in both, and no such range is 0.05 eV wide. Within that stretch it comes nearest at 1.36 eV, where ε is −4.3 + 21i across c and 3.7 + 23i along c."]}, "run_times": {"this_property": ["r²SCAN single point with independent-particle optics (12 atoms, 400 k-points, 215 bands, k·p interpolation between the k-points): 4.4 min on 4 vCPUs (Intel Xeon)."]}}